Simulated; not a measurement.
{"formula": "Sc2Mn12P7", "space_group": "P-6", "property": "magnetic ground state among collinear orders", "method": {"name": "r²SCAN", "program": "dft", "known_error": "On metals of V to Ni other than oxides and halides in our tests, it told rightly whether a magnet has a net moment or is an antiferromagnet in 82 of 96, made strong magnets' net moments 14% too large on average, and gave moments to 13 of 22 that have no magnetic order. Its competing phases and elements may have used any of our builds. Put on one zero, their energies agreed within 0.13 meV per atom in nine of ten, but about one magnetic run in fifty ended in another state."}, "notes": ["The moments are spins alone, and a site's is that within a sphere whose radius is about 0.4 of its atom's shortest bond.", "A label such as Sc1 counts that element's sites, in the structure's order.", "Plain r²SCAN's moments in the antiferromagnetic metals that we tested were about right where the measured ones are large, but 1 to 2 μB too high where those are about 2 μB or less. Plain r²SCAN also gives moments, small or large, to many metals that have no magnetic order.", "r²SCAN's large moments on Mn made several metals' volumes over 5% too large in our tests."], "caution": "Some of these results are doubtful; see the notes after them.", "values": {"magnetic_order": "antiferromagnetic", "kind_of_order_is_decided_in_this_method": true, "net_moment_μB_per_formula_unit": 0.0, "site_moments_μB": {"Sc1": [0.07, -0.07], "Sc2": [0.04, -0.04], "Mn1": [2.65, -2.65, 2.59, -2.59, 2.38, -2.38], "Mn2": [2.63, -2.63, 2.42, -2.42], "Mn3": [2.25, -2.25, 2.23, -2.23, 2.1, -2.1], "Mn4": [3.58, -3.58, 3.48, -3.48], "P1": [0.03, -0.03], "P2": [0.07, -0.07, 0.01, -0.01], "P3": [0.07, -0.07, 0.0]}, "list_of_orders": [{"order": "the ground state's order (spins opposed in none of the Mn2–Mn3 pairs at 2.54 Å, 2/3 of the Mn1–Mn2 pairs at 2.66 Å, all of the Mn2–Mn4 pairs at 2.72 Å and all at 2.76 Å)", "energy_meV_per_magnetic_atom": -23}, {"order": "spins opposed in none of the Mn2–Mn3 pairs at 2.54 Å, none of the Mn1–Mn2 pairs at 2.66 Å, 1/3 of the Mn2–Mn4 pairs at 2.72 Å and all at 2.76 Å", "energy_meV_per_magnetic_atom": -14.1}, {"order": "spins opposed in none of the Mn2–Mn3 pairs at 2.54 Å, 2/3 of the Mn1–Mn2 pairs at 2.66 Å, 1/3 of the Mn2–Mn4 pairs at 2.72 Å and 1/3 at 2.76 Å", "energy_meV_per_magnetic_atom": -8.1}, {"order": "parallel spins", "energy_meV_per_magnetic_atom": 0}, {"order": "spins opposed in all of the Mn2–Mn3 pairs at 2.54 Å, 1/3 of the Mn1–Mn2 pairs at 2.66 Å, 2/3 of the Mn2–Mn4 pairs at 2.72 Å and none at 2.76 Å", "energy_meV_per_magnetic_atom": 33}]}, "structure": {"cell": {"a": 9.432, "c": 3.558}, "sites": [["Sc", "1a", 0, 0, 0], ["Sc", "1d", "1/3", "2/3", 0.5], ["Mn", "3j", 0.0979, 0.3818, 0], ["Mn", "3j", 0.3882, 0.2201, 0], ["Mn", "3k", 0.0549, 0.7675, 0.5], ["Mn", "3k", 0.5323, 0.1011, 0.5], ["P", "1e", "2/3", "1/3", 0], ["P", "3j", 0.0902, 0.6233, 0], ["P", "3k", 0.2421, 0.0449, 0.5]], "relaxed_in": "r²SCAN", "starting_structure": "a calculated one from the Materials Project"}, "ground_state": {"method": "r²SCAN", "program": "dft", "energy_above_hull_meV_per_atom": 3}, "notes_on_the_results": {"notes": ["By their coarse meshes of k-points, the list's energies can be several meV off.", "Spins are parallel out to 2.59 Å, and opposed in 2/3 of the Mn1–Mn2 pairs at 2.65 Å and in all of the Mn2–Mn4 pairs at 2.75 Å.", "This is the lowest state found from 89 collinear starts. The list's distances and energies, per Mn, are from rougher runs with fewer k-points, on the structure relaxed from parallel spins. With the two compared states relaxed and with the full k-points, this state lies 47 meV per Mn below parallel spins. The list leaves out further states, from −6.8 up.", "By our own fit to the orders' energies, the couplings compete. So a non-collinear order, which this search leaves out, is likely to be lower.", "In its magnetic order, a distortion strains the crystal by up to 0.3% and shifts atoms by up to 0.04 Å, which is averaged out in the structure that is given."]}}